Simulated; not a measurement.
{"formula": "C13H16N2O3", "space_group": "P-1", "property": "electric field gradients and quadrupole couplings", "method": {"name": "r²SCAN+rVV10", "program": "dft", "known_error": "In our tests on 74 crystals, 83 quadrupole couplings of various elements lay typically 10% from the measured ones, and within 25% four times in five, though small ones can be far off."}, "notes": ["The gradients are for atoms at rest. Vzz is the tensor's principal value of largest size. A coupling is the size of eQVzz/h, for the isotope's tabulated quadrupole moment Q (Stone, IAEA, INDC(NDS)-0833, 2021). A site's number counts its element's sites in the structure's order.", "Our tests had no ²H, and no ¹⁴N in a molecule. Where water or a CH₃, NH₃ or NH₄ group turns, a measured coupling is an average, and can be far smaller.", "The remaining notes are on the crystal's structure and ground state.", "In a crystal of molecules, the gap in r²SCAN+rVV10 was typically 35 to 45% narrower than by G₀W₀ in our tests."], "caution": "Some of these results are doubtful; see the notes after them.", "values": {"sites": {"C1": {"Vzz_1e21_V_per_m2": -2.7, "asymmetry": 0.4}, "C2": {"Vzz_1e21_V_per_m2": -2.45, "asymmetry": 0.08}, "C3": {"Vzz_1e21_V_per_m2": 3.11, "asymmetry": 0.19}, "C4": {"Vzz_1e21_V_per_m2": -1.32, "asymmetry": 0.92}, "C5": {"Vzz_1e21_V_per_m2": 1.92, "asymmetry": 0.25}, "C6": {"Vzz_1e21_V_per_m2": 0.85, "asymmetry": 0.5}, "C7": {"Vzz_1e21_V_per_m2": 3.07, "asymmetry": 0.71}, "C8": {"Vzz_1e21_V_per_m2": 2.7, "asymmetry": 0.93}, "C9": {"Vzz_1e21_V_per_m2": -2.9, "asymmetry": 0.82}, "C10": {"Vzz_1e21_V_per_m2": 3.1, "asymmetry": 0.14}, "C11": {"Vzz_1e21_V_per_m2": 2.04, "asymmetry": 0.17}, "C12": {"Vzz_1e21_V_per_m2": -2.97, "asymmetry": 0.26}, "C13": {"Vzz_1e21_V_per_m2": 1.88, "asymmetry": 0.12}, "H1": {"Vzz_1e21_V_per_m2": 2.79, "asymmetry": 0.02, "isotope": "2H", "quadrupole_coupling_size_MHz": 0.193, "highest_NQR_line_MHz": 0.146}, "H2": {"Vzz_1e21_V_per_m2": 2.72, "asymmetry": 0.07, "isotope": "2H", "quadrupole_coupling_size_MHz": 0.188, "highest_NQR_line_MHz": 0.144}, "H3": {"Vzz_1e21_V_per_m2": 2.88, "asymmetry": 0.08, "isotope": "2H", "quadrupole_coupling_size_MHz": 0.199, "highest_NQR_line_MHz": 0.153}, "H4": {"Vzz_1e21_V_per_m2": 3.18, "asymmetry": 0.12, "isotope": "2H", "quadrupole_coupling_size_MHz": 0.22, "highest_NQR_line_MHz": 0.171}, "H5": {"Vzz_1e21_V_per_m2": 2.76, "asymmetry": 0.04, "isotope": "2H", "quadrupole_coupling_size_MHz": 0.19, "highest_NQR_line_MHz": 0.145}, "H6": {"Vzz_1e21_V_per_m2": 3.71, "asymmetry": 0.15, "isotope": "2H", "quadrupole_coupling_size_MHz": 0.256, "highest_NQR_line_MHz": 0.202}, "H7": {"Vzz_1e21_V_per_m2": 2.78, "asymmetry": 0.01, "isotope": "2H", "quadrupole_coupling_size_MHz": 0.192, "highest_NQR_line_MHz": 0.144}, "H8": {"Vzz_1e21_V_per_m2": 2.72, "asymmetry": 0.04, "isotope": "2H", "quadrupole_coupling_size_MHz": 0.188, "highest_NQR_line_MHz": 0.142}, "H9": {"Vzz_1e21_V_per_m2": 2.74, "asymmetry": 0.02, "isotope": "2H", "quadrupole_coupling_size_MHz": 0.19, "highest_NQR_line_MHz": 0.143}, "H10": {"Vzz_1e21_V_per_m2": 2.99, "asymmetry": 0.18, "isotope": "2H", "quadrupole_coupling_size_MHz": 0.207, "highest_NQR_line_MHz": 0.164}, "H11": {"Vzz_1e21_V_per_m2": 3.38, "asymmetry": 0.12, "isotope": "2H", "quadrupole_coupling_size_MHz": 0.234, "highest_NQR_line_MHz": 0.182}, "H12": {"Vzz_1e21_V_per_m2": 2.73, "asymmetry": 0.06, "isotope": "2H", "quadrupole_coupling_size_MHz": 0.189, "highest_NQR_line_MHz": 0.144}, "H13": {"Vzz_1e21_V_per_m2": 2.87, "asymmetry": 0.07, "isotope": "2H", "quadrupole_coupling_size_MHz": 0.198, "highest_NQR_line_MHz": 0.152}, "H14": {"Vzz_1e21_V_per_m2": 2.84, "asymmetry": 0.1, "isotope": "2H", "quadrupole_coupling_size_MHz": 0.196, "highest_NQR_line_MHz": 0.152}, "H15": {"Vzz_1e21_V_per_m2": 2.91, "asymmetry": 0.07, "isotope": "2H", "quadrupole_coupling_size_MHz": 0.201, "highest_NQR_line_MHz": 0.154}, "H16": {"Vzz_1e21_V_per_m2": 3.53, "asymmetry": 0.12, "isotope": "2H", "quadrupole_coupling_size_MHz": 0.244, "highest_NQR_line_MHz": 0.19}, "O1": {"Vzz_1e21_V_per_m2": 15.0, "asymmetry": 0.67, "isotope": "17O", "quadrupole_coupling_size_MHz": 9.3, "highest_NQR_line_MHz": 2.6}, "O2": {"Vzz_1e21_V_per_m2": -12.8, "asymmetry": 0.85, "isotope": "17O", "quadrupole_coupling_size_MHz": 7.94, "highest_NQR_line_MHz": 2.15}, "O3": {"Vzz_1e21_V_per_m2": -13.2, "asymmetry": 0.85, "isotope": "17O", "quadrupole_coupling_size_MHz": 8.16, "highest_NQR_line_MHz": 2.21}, "N1": {"Vzz_1e21_V_per_m2": -5.44, "asymmetry": 0.14, "Vzz_axis": "at 88° to its shortest bond (to C)", "isotope": "14N", "quadrupole_coupling_size_MHz": 2.69, "highest_NQR_line_MHz": 2.11}, "N2": {"Vzz_1e21_V_per_m2": -8.02, "asymmetry": 0.34, "Vzz_axis": "at 76° to the line to its nearest atom, an H", "isotope": "14N", "quadrupole_coupling_size_MHz": 3.96, "highest_NQR_line_MHz": 3.31}}}, "structure": {"cell": {"a": 7.74, "b": 7.782, "c": 11.167, "alpha": 95.42, "beta": 107.03, "gamma": 113.66}, "sites": [["C", "2i", 0.0302, 0.1979, 0.4137], ["C", "2i", 0.0297, 0.0435, 0.3416], ["C", "2i", 0.1273, 0.6892, 0.2898], ["C", "2i", 0.1578, 0.0968, 0.7678], ["C", "2i", 0.1352, 0.5482, 0.2091], ["C", "2i", 0.178, 0.0186, 0.8893], ["C", "2i", 0.2094, 0.3408, 0.5156], ["C", "2i", 0.2186, 0.8812, 0.2841], ["C", "2i", 0.2346, 0.5972, 0.1219], ["C", "2i", 0.3211, 0.9333, 0.1998], ["C", "2i", 0.3283, 0.7916, 0.119], ["C", "2i", 0.3802, 0.1609, 0.4615], ["C", "2i", 0.3839, 0.311, 0.5378], ["H", "2i", 0.0415, 0.9805, 0.9128], ["H", "2i", 0.0466, 0.6487, 0.3552], ["H", "2i", 0.0624, 0.3984, 0.2133], ["H", "2i", 0.123, 0.6598, 0.5745], ["H", "2i", 0.1593, 0.2374, 0.7862], ["H", "2i", 0.1271, 0.3252, 0.0176], ["H", "2i", 0.2, 0.8895, 0.8743], ["H", "2i", 0.2872, 0.1171, 0.7399], ["H", "2i", 0.3068, 0.1251, 0.9722], ["H", "2i", 0.2789, 0.4974, 0.9641], ["H", "2i", 0.3416, 0.5679, 0.7503], ["H", "2i", 0.3954, 0.0837, 0.1967], ["H", "2i", 0.4052, 0.8303, 0.0516], ["H", "2i", 0.5136, 0.1407, 0.4714], ["H", "2i", 0.5244, 0.412, 0.614], ["H", "2i", 0.4816, 0.4198, 0.1302], ["O", "2i", 0.1448, 0.7889, 0.6147], ["O", "2i", 0.2068, 0.4836, 0.5801], ["O", "2i", 0.4027, 0.6093, 0.8449], ["N", "2i", 0.2076, 0.0291, 0.3655], ["N", "2i", 0.248, 0.4569, 0.043]], "relaxed_in": "r²SCAN+rVV10", "starting_structure": "a measured one from the Crystallography Open Database"}, "ground_state": {"method": "r²SCAN+rVV10", "program": "dft", "energy_above_hull_meV_per_atom": 154, "magnetic_order": "none"}, "notes_on_the_results": {"notes": ["By Löwdin's projections, N1's p orbital along the axis of Vzz holds 1.46 electrons, and the two across it 1.19 each on average; N2's p orbital along the axis of Vzz holds 1.69 electrons, and the two across it 1.27 each on average. These counts move charge from anions to cations, so they compare only between sites with like neighbours, and to about 0.03 electron. In our tests such counts followed large changes of a gradient, but not always those of about 10%.", "Where the asymmetry is near 1, Vzz's sign and axis say little.", "The remaining notes are on the crystal's structure and ground state.", "Its volume ends 8% smaller than in the measured structure from which it began. The calculation leaves out thermal and zero-point expansion."]}, "run_times": {"this_property": ["r²SCAN+rVV10 single point with electric field gradients (68 atoms, 80 k-points): 26 s on 16 vCPUs (Intel Xeon).", "r²SCAN+rVV10 single point (68 atoms, 80 k-points): 77 s on 16 vCPUs (Intel Xeon).", "Together these used 27 vCPU-minutes."]}}